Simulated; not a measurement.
{"formula": "Rb4PrAc3O8", "space_group": "R-3m", "property": "relaxed structure and formation energy", "method": {"name": "r²SCAN", "program": "our DFT code", "known_error": "On compounds of trivalent lanthanides with 4f in the core in our tests, it missed measured volumes by 1.5% and five formation enthalpies by 0.1 eV per atom on average."}, "notes": ["A learned potential took the relaxation's first steps, and DFT finished it. No distortion of lower symmetry was looked for, except any that an order of spins or orbitals brings, so the crystal may be unstable against one.", "The values with spin–orbit coupling rest on a further run, with no atom moved. All the others leave it out. In our tests on six compounds, our DFT code and VASP differed by 0.01 eV per atom on average in the coupling's effect on the formation energy.", "The hull is built from a list of measured and predicted phases of these elements, in the same method. Most of those were relaxed by a learned potential and then loosely by DFT, which in a few left the potential's cell as it was.", "A label such as Rb1 counts that element's sites, in the structure's order.", "The formation energy is relative to bcc Rb, double hcp Pr, fcc Ac and O₂ molecules.", "Our list of phases has no other structure of this formula, so none was compared.", "Pr is calculated as trivalent, with its 4f electrons held in the core, so their moment and levels are left out. Its PAW file is pslibrary's, regenerated with an added f projector that was set by agreement with VASP.", "Holding 4f in the core leaves false steps in formation energy from one lanthanide to the next. In our tests against measurement, and relative to La₂O₃, the sesquioxides in plain r²SCAN are bound too weakly by 0.4 eV for each Pr, 0.25 for Nd and 0.1 for Sm, and too strongly by up to 0.1 for Tb to Er and 0.2 for Tm. Gd's and Lu's, with 4f in the valence, are 0.15 and 0.2 too weak on that scale. The steps are smaller in alloys. The energy above the hull mostly cancels these steps. A frozen 4f shell overstates the lanthanides' contraction. In our r²SCAN tests against measured cells, insulators' volumes were typically 2% too large with Pr or Nd and 1 to 2% too small with Dy to Tm, against 0.5% too large with Y, La or Lu. Pr's filled 4f level can really lie above the anions' bands, and narrow the gap greatly. Pr₂O₃'s measured optical gap is 3.9 eV (quoted by Boust et al., arXiv:2110.00400), while in our test HSE06 gave 5.3 with Pr's 4f shell frozen.", "Actinium has no stable isotope, so this crystal is radioactive.", "The gap in r²SCAN is usually too narrow, unless a real 4f level lies inside it.", "With spin–orbit coupling a gap in r²SCAN is usually too narrow, so it needn't be nearer the real one than the gap without.", "Its values with spin–orbit coupling are our DFT code's without it, plus the changes that VASP finds in r²SCAN, since our DFT code can't add it with our PAW files that hold 4f electrons in the core."], "caution": "Some of these results are doubtful; see the notes after them.", "structure": {"cell": {"a": 7.656, "c": 19.735}, "sites": [["Rb", "3a", 0, 0, 0], ["Rb", "9e", 0.5, 0, 0], ["Pr", "3b", 0, 0, 0.5], ["Ac", "9d", 0.5, 0, 0.5], ["O", "6c", 0, 0, 0.2292], ["O", "18h", 0.1624, 0.8376, 0.5618]], "relaxed_in": "r²SCAN", "before_relaxation": {"source": "a calculated one from the Alexandria database", "space_group": "R-3m", "cell": {"a": 7.688, "c": 19.95}, "sites": [["Rb", "3a", 0, 0, 0], ["Rb", "9e", 0.5, 0, 0], ["Pr", "3b", 0, 0, 0.5], ["Ac", "9d", 0.5, 0, 0.5], ["O", "6c", 0, 0, 0.2286], ["O", "18h", 0.1626, 0.8374, 0.5612]]}}, "values": {"formation_energy_eV_per_atom": -2.742, "energy_above_hull_meV_per_atom": 5, "band_gap_eV": 3.5, "density_g_per_cm3": 6.42, "volume_Å3_per_atom": 20.87, "magnetic_order_without_4f_moments": "none", "formation_energy_with_spin_orbit_eV_per_atom": -2.728, "band_gap_with_spin_orbit_eV": 3.22, "dimensions_of_bonding": 3, "is_polar": false, "nearest_neighbours_Å": {"Pr–O": 2.48, "Ac–O": 2.53, "Rb–O": 3.01}, "neighbours": {"Rb1": "6 O at 3.07 Å [RbO₆ octahedron, angles 80 to 100°]", "Rb2": "6 O (4 at 3.01 and 2 at 3.02 Å) [RbO₆ octahedron, angles 77 to 103°]", "Pr": "6 O at 2.48 Å [PrO₆ octahedron, angles 82 to 98°]", "Ac": "6 O (2 at 2.53 and 4 at 2.55 Å) [AcO₆ octahedron, angles 79 to 101°]", "O1": "3 Ac at 2.53 Å and 3 Rb at 3.02 Å", "O2": "1 Pr at 2.48 Å, 2 Ac at 2.55 Å and 3 Rb (2 at 3.01 and 1 at 3.07 Å)"}, "shortest_distances_of_other_pairs_Å": {"Rb–Rb": 3.83, "Pr–Ac": 3.83, "Ac–Ac": 3.83, "Rb–Pr": 3.96, "Rb–Ac": 3.96}, "lowest_mixture_of_other_formulas": [{"formula": "RbAcO2", "space_group": "R-3m", "share_of_atoms": 0.75, "formation_energy_eV_per_atom": -2.748, "structure_is_by_analogy": true}, {"formula": "RbPrO2", "space_group": "R-3m", "share_of_atoms": 0.25, "formation_energy_eV_per_atom": -2.744, "structure_is_from": "the Materials Project"}], "energy_above_that_mixture_meV_per_atom": 5}, "notes_on_the_results": {"notes": ["Through its 6 O, Pr shares edges with 6 Ac. Through its 6 O, Ac shares edges with 2 Pr and 4 Ac. That count leaves out Rb.", "No moments survive from a start with parallel spins.", "Whether the band gap is direct is left open, since the calculated cell is nearly 4 copies of a smaller one, whose bands it folds together.", "In VASP's r²SCAN, the gap with spin–orbit coupling is 3.24 eV, against 3.51 eV without it. Its band edges weren't searched for again with spin–orbit coupling, so its gap with that may be too wide."]}, "run_times": {"relaxation_and_ground_state": ["The learned potential PET-OMat, first guess at the structure, which DFT may not use (16 atoms): 8 s on 4 vCPUs (AMD EPYC).", "Our DFT code, r²SCAN single point, 2 runs (16 atoms): 10 s (5×5×5 k-mesh) and 40 s (3×3×3 k-mesh, spin-polarised) on 4 vCPUs.", "Our DFT code, r²SCAN relaxation (16 atoms, 3×3×3 k-mesh, 6 steps): 26 s on 4 vCPUs (AMD EPYC).", "Our DFT code, r²SCAN single point with band energies, 2 runs (16 atoms, 3×3×3 k-mesh): 6 s (bands at 3 k-points) and 13 s (bands at 39 k-points) on 4 vCPUs (AMD EPYC)."]}}